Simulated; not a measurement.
{"formula": "Y3Zn9In2", "space_group": "Immm", "property": "orbital make-up of the electronic states", "method": {"name": "r²SCAN, with Löwdin's projections of the states", "program": "our DFT code", "known_error": "In our tests on 61 crystals, our DFT code and VASP agreed within 0.05 eV on a centre and 1 point on a share nine times in ten, but another choice of orbitals often changes a share by 10 to 60% of itself, and typically moves a centre by 0.1 eV, or by 0.3 for an early metal's d and 0.7 for a metal's p."}, "notes": ["Our DFT code projects the states on free atoms' orbitals, made orthogonal by Löwdin's method, and our own script averages over energy, so counts and shares are approximate.", "A shell's centre is the mean energy of the middle 80% of its filled states, over all its element's atoms, and its marks are the means around their 10% and 90% points. Its count includes its share of the bonds, so a formally empty shell has one too.", "In our tests against measurement (in arXiv:1505.05245 and arXiv:2007.11150), r²SCAN put the d states of Zn and Cd 1.6 to 3.2 eV too high.", "Energies are from the Fermi level, and states are counted down to −17 eV. A shell may have gaps between its marks, so its centre is a mean and needn't be a level. Weight in a distant band can pull a mark far out, and the centre too.", "Densities of states are of both spins, and are converged to about 5%, except beside narrow peaks and in dips. Those at the Fermi level are averaged over about 0.1 eV, so beside a steep edge they take in its tail.", "The rest of the states lies in shells that aren't named, such as most elements' outer s, or in no orbital, as between the atoms. Most metals' empty p shells aren't projected on, so their neighbours' counts and shares take in part of that weight.", "The d shell of Y is wide enough to take in part of the neighbours' states, so its weight in the filled states and at the Fermi level can be too high.", "These states are calculated without spin–orbit coupling, which would split In 5p."], "structure": {"cell": {"a": 4.268, "b": 9.586, "c": 12.87}, "sites": [["Y", "2a", 0, 0, 0], ["Y", "4i", 0, 0, 0.2985], ["Zn", "2d", 0.5, 0, 0.5], ["Zn", "8l", 0, 0.2718, 0.1513], ["Zn", "8l", 0, 0.3713, 0.3373], ["In", "4h", 0, 0.2003, 0.5]], "relaxed_in": "r²SCAN", "starting_structure": "a calculated one from the Alexandria database"}, "values": {"filled_shells": {"Y 4d": {"electrons_per_atom": 2.6, "centre_eV": -1.99, "lower_mark_eV": -6.2, "upper_mark_eV": -0.3}, "Zn 3d": {"electrons_per_atom": 10.0, "centre_eV": -7.45, "lower_mark_eV": -7.9, "upper_mark_eV": -7.0}, "In 5s": {"electrons_per_atom": 1.4, "centre_eV": -6.11, "lower_mark_eV": -8.9, "upper_mark_eV": -2.3}, "In 5p": {"electrons_per_atom": 3.2, "centre_eV": -2.99, "lower_mark_eV": -7.0, "upper_mark_eV": -0.6}}, "states_at_the_fermi_level_per_eV_per_atom": 0.37, "mean_states_per_eV_per_atom_in_ranges_from_the_fermi_level": {"−1.5 to 0 eV": 0.48, "−0.3 to 0 eV": 0.44, "0 to 0.3 eV": 0.37, "0 to 1.5 eV": 0.32}, "shares_at_the_fermi_level_percent": {"Y 4d": 53, "In 5p": 13, "Zn 3d": 2, "In 5s": 2, "the rest": 30}, "states_at_the_fermi_level_per_eV_per_atom_of_its_element": {"Y 4d": 0.91, "Zn 3d": 0.01, "In 5s": 0.04, "In 5p": 0.33}}, "ground_state": {"method": "r²SCAN", "program": "our DFT code", "energy_above_hull_meV_per_atom": 42, "magnetic_order": "none"}, "notes_on_the_results": {"notes": ["Within 1.5 eV of the Fermi level the density of states, per eV and atom and averaged over about 0.1 eV, is highest (0.56) at −0.75 eV. It stays above half of that from −2.48 to +0.83 eV, which reaches beyond those 1.5 eV. Within 1.5 eV of the Fermi level it is lowest (0.27) at +1.30 eV."]}, "run_times": {"this_property": ["Our DFT code, r²SCAN single point with density of states (14 atoms, 9×9×9 k-mesh, 17×17×17 k-mesh for the density of states): 2.2 min on 16 vCPUs (AMD EPYC)."]}}